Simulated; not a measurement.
{"series": "Responses to fields and strains: ZrO2 with 2n Sc on cation sites and n W on cation sites, in a cell of 32 formula units, stress-free", "what_changes": "the number n", "about": "These values are gathered from the members' own records, and the series may have further members that aren't given here. A pair of members is compared in the methods that have both. The methods disagree on it if two put it in opposite orders, each by more than any stated margin, and it's otherwise too close to tell if one is within that margin. Signs are counted likewise. A percentage is null where the mean size is within the margin. Agreement between methods doesn't show that they're right.", "quantities": [{"quantity": "the polar phase's mean static permittivity", "methods_and_checks": ["DFT, for one domain at 0 K, from structures that the learned potential PET-MAD proposed. Each functional has its own relaxations. Against measurements, the static permittivity of stress-free cells in r²SCAN+rVV10 had errors of −31 to +145% (8 values) in HfO2 and its alloys and −11 to +27% (6 values) in ZrO2 and its alloys."], "members": [{"member": "n = 0 (Zr32O64)", "r²SCAN+rVV10": 25.0, "r²SCAN": 25.8, "PBEsol": 26.4, "LDA": 24.5, "HSE06": 24.8}, {"member": "n = 1 (Zr29Sc2WO64)", "r²SCAN+rVV10": 25.6, "r²SCAN": 26.7, "PBEsol": 27.0, "LDA": 25.0, "HSE06": 25.7}, {"member": "n = 2 (Zr26Sc4W2O64)", "r²SCAN+rVV10": 26.1, "r²SCAN": 27.2, "PBEsol": 27.5, "LDA": 25.6, "HSE06": 26.4}], "agreement": {"margin": 0.3, "all methods": {"on_each_member's_sign": {"agree": 3, "disagree": 0}, "on_each_pair's_order": {"agree": 3, "disagree": 0}}, "r²SCAN against r²SCAN+rVV10": {"on_each_member's_sign": {"agree": 3, "disagree": 0}, "on_each_pair's_order": {"agree": 3, "disagree": 0}, "mean_difference": 1.0, "mean_absolute_difference_as_percent_of_the_mean_size": 3.9, "mean_absolute_difference_in_changes_between_members_as_percent_of_their_mean_size": 27.3}, "PBEsol against r²SCAN+rVV10": {"on_each_member's_sign": {"agree": 3, "disagree": 0}, "on_each_pair's_order": {"agree": 3, "disagree": 0}, "mean_difference": 1.4, "mean_absolute_difference_as_percent_of_the_mean_size": 5.5, "mean_absolute_difference_in_changes_between_members_as_percent_of_their_mean_size": 0.0}, "LDA against r²SCAN+rVV10": {"on_each_member's_sign": {"agree": 3, "disagree": 0}, "on_each_pair's_order": {"agree": 3, "disagree": 0}, "mean_difference": -0.533, "mean_absolute_difference_as_percent_of_the_mean_size": 2.1, "mean_absolute_difference_in_changes_between_members_as_percent_of_their_mean_size": 9.1}, "HSE06 against r²SCAN+rVV10": {"on_each_member's_sign": {"agree": 3, "disagree": 0}, "on_each_pair's_order": {"agree": 3, "disagree": 0}, "mean_difference": 0.0667, "mean_absolute_difference_as_percent_of_the_mean_size": 0.8, "mean_absolute_difference_in_changes_between_members_as_percent_of_their_mean_size": 45.5}}}, {"quantity": "the polar phase's e33, in C/m²", "methods_and_checks": ["DFT, for one domain at 0 K, from structures that the learned potential PET-MAD proposed. Each functional has its own relaxations. Signs are for an axis along the polarisation, as counted from the fluorite structure. This quantity wasn't checked against measurements in HfO2 or ZrO2."], "members": [{"member": "n = 0 (Zr32O64)", "r²SCAN+rVV10": -1.66, "r²SCAN": -1.48, "PBEsol": -1.56, "LDA": -1.78, "HSE06": -1.41}, {"member": "n = 1 (Zr29Sc2WO64)", "r²SCAN+rVV10": -1.77, "r²SCAN": -1.71, "PBEsol": -1.66, "LDA": -1.82, "HSE06": -1.67}, {"member": "n = 2 (Zr26Sc4W2O64)", "r²SCAN+rVV10": -1.9, "r²SCAN": -1.86, "PBEsol": -1.78, "LDA": -1.92, "HSE06": -1.84}], "agreement": {"margin": 0.015, "all methods": {"on_each_member's_sign": {"agree": 3, "disagree": 0}, "on_each_pair's_order": {"agree": 3, "disagree": 0}}, "r²SCAN against r²SCAN+rVV10": {"on_each_member's_sign": {"agree": 3, "disagree": 0}, "on_each_pair's_order": {"agree": 3, "disagree": 0}, "mean_difference": 0.0933, "mean_absolute_difference_as_percent_of_the_mean_size": 5.3, "mean_absolute_difference_in_changes_between_members_as_percent_of_their_mean_size": 58.3}, "PBEsol against r²SCAN+rVV10": {"on_each_member's_sign": {"agree": 3, "disagree": 0}, "on_each_pair's_order": {"agree": 3, "disagree": 0}, "mean_difference": 0.11, "mean_absolute_difference_as_percent_of_the_mean_size": 6.2, "mean_absolute_difference_in_changes_between_members_as_percent_of_their_mean_size": 8.3}, "LDA against r²SCAN+rVV10": {"on_each_member's_sign": {"agree": 3, "disagree": 0}, "on_each_pair's_order": {"agree": 3, "disagree": 0}, "mean_difference": -0.0633, "mean_absolute_difference_as_percent_of_the_mean_size": 3.6, "mean_absolute_difference_in_changes_between_members_as_percent_of_their_mean_size": 41.7}, "HSE06 against r²SCAN+rVV10": {"on_each_member's_sign": {"agree": 3, "disagree": 0}, "on_each_pair's_order": {"agree": 3, "disagree": 0}, "mean_difference": 0.137, "mean_absolute_difference_as_percent_of_the_mean_size": 7.7, "mean_absolute_difference_in_changes_between_members_as_percent_of_their_mean_size": 79.2}}}, {"quantity": "the polar phase's d33 with its plane clamped, in pm/V", "methods_and_checks": ["DFT, for one domain at 0 K, from structures that the learned potential PET-MAD proposed. Each functional has its own relaxations. Signs are for an axis along the polarisation, as counted from the fluorite structure. This quantity wasn't checked against measurements in HfO2 or ZrO2."], "members": [{"member": "n = 0 (Zr32O64)", "r²SCAN+rVV10": -4.43, "r²SCAN": -3.9, "PBEsol": -4.29, "LDA": -4.76, "HSE06": -3.56}, {"member": "n = 1 (Zr29Sc2WO64)", "r²SCAN+rVV10": -4.82, "r²SCAN": -4.64, "PBEsol": -4.64, "LDA": -4.95, "HSE06": -4.37}, {"member": "n = 2 (Zr26Sc4W2O64)", "r²SCAN+rVV10": -5.29, "r²SCAN": -5.18, "PBEsol": -5.12, "LDA": -5.34, "HSE06": -5.01}], "agreement": {"margin": 0.05, "all methods": {"on_each_member's_sign": {"agree": 3, "disagree": 0}, "on_each_pair's_order": {"agree": 3, "disagree": 0}}, "r²SCAN against r²SCAN+rVV10": {"on_each_member's_sign": {"agree": 3, "disagree": 0}, "on_each_pair's_order": {"agree": 3, "disagree": 0}, "mean_difference": 0.273, "mean_absolute_difference_as_percent_of_the_mean_size": 5.6, "mean_absolute_difference_in_changes_between_members_as_percent_of_their_mean_size": 48.8}, "PBEsol against r²SCAN+rVV10": {"on_each_member's_sign": {"agree": 3, "disagree": 0}, "on_each_pair's_order": {"agree": 3, "disagree": 0}, "mean_difference": 0.163, "mean_absolute_difference_as_percent_of_the_mean_size": 3.4, "mean_absolute_difference_in_changes_between_members_as_percent_of_their_mean_size": 4.7}, "LDA against r²SCAN+rVV10": {"on_each_member's_sign": {"agree": 3, "disagree": 0}, "on_each_pair's_order": {"agree": 3, "disagree": 0}, "mean_difference": -0.17, "mean_absolute_difference_as_percent_of_the_mean_size": 3.5, "mean_absolute_difference_in_changes_between_members_as_percent_of_their_mean_size": 32.6}, "HSE06 against r²SCAN+rVV10": {"on_each_member's_sign": {"agree": 3, "disagree": 0}, "on_each_pair's_order": {"agree": 3, "disagree": 0}, "mean_difference": 0.533, "mean_absolute_difference_as_percent_of_the_mean_size": 11.0, "mean_absolute_difference_in_changes_between_members_as_percent_of_their_mean_size": 68.6}}}, {"quantity": "the tetragonal phase's mean static permittivity", "methods_and_checks": ["DFT, for one domain at 0 K, from structures that the learned potential PET-MAD proposed. Each functional has its own relaxations. Against measurements, the static permittivity of stress-free cells in r²SCAN+rVV10 had errors of −31 to +145% (8 values) in HfO2 and its alloys and −11 to +27% (6 values) in ZrO2 and its alloys."], "members": [{"member": "n = 0 (Zr32O64)", "r²SCAN+rVV10": 48.7, "r²SCAN": 56.8, "PBEsol": 51.5, "LDA": 40.2, "HSE06": 52.3}, {"member": "n = 1 (Zr29Sc2WO64)", "note": "Its own record lists a doubt. In r²SCAN+rVV10 the tetragonal cell would deform if it were wholly free, so its permittivity is only that of a held cell. The other methods weren't tested for that.", "PBEsol": 51.5, "LDA": 41.8, "HSE06": 51.9}, {"member": "n = 2 (Zr26Sc4W2O64)", "note": "In r²SCAN, PBEsol and HSE06 the tetragonal cell has distorted with the cell's own period, and only 69 to 77% of the Hf and Zr that could have eight bonds keep them. That can halve its permittivity.", "r²SCAN+rVV10": 41.9, "r²SCAN": 49.6, "PBEsol": 44.7, "LDA": 36.3, "HSE06": 46.3}]}, {"quantity": "the monoclinic phase's mean static permittivity", "methods_and_checks": ["DFT, for one domain at 0 K, from structures that the learned potential PET-MAD proposed. Each functional has its own relaxations. Against measurements, the static permittivity of stress-free cells in r²SCAN+rVV10 had errors of −31 to +145% (8 values) in HfO2 and its alloys and −11 to +27% (6 values) in ZrO2 and its alloys."], "members": [{"member": "n = 0 (Zr32O64)", "r²SCAN+rVV10": 19.8, "r²SCAN": 20.1, "PBEsol": 20.6, "LDA": 19.5, "HSE06": 19.2}, {"member": "n = 1 (Zr29Sc2WO64)", "r²SCAN+rVV10": 20.2, "r²SCAN": 20.5, "PBEsol": 21.0, "LDA": 19.9, "HSE06": 19.7}, {"member": "n = 2 (Zr26Sc4W2O64)", "r²SCAN+rVV10": 20.7, "r²SCAN": 21.1, "PBEsol": 21.6, "LDA": 20.3, "HSE06": 20.3}], "agreement": {"margin": 0.2, "all methods": {"on_each_member's_sign": {"agree": 3, "disagree": 0}, "on_each_pair's_order": {"agree": 3, "disagree": 0}}, "r²SCAN against r²SCAN+rVV10": {"on_each_member's_sign": {"agree": 3, "disagree": 0}, "on_each_pair's_order": {"agree": 3, "disagree": 0}, "mean_difference": 0.333, "mean_absolute_difference_as_percent_of_the_mean_size": 1.6, "mean_absolute_difference_in_changes_between_members_as_percent_of_their_mean_size": 11.1}, "PBEsol against r²SCAN+rVV10": {"on_each_member's_sign": {"agree": 3, "disagree": 0}, "on_each_pair's_order": {"agree": 3, "disagree": 0}, "mean_difference": 0.833, "mean_absolute_difference_as_percent_of_the_mean_size": 4.1, "mean_absolute_difference_in_changes_between_members_as_percent_of_their_mean_size": 11.1}, "LDA against r²SCAN+rVV10": {"on_each_member's_sign": {"agree": 3, "disagree": 0}, "on_each_pair's_order": {"agree": 3, "disagree": 0}, "mean_difference": -0.333, "mean_absolute_difference_as_percent_of_the_mean_size": 1.6, "mean_absolute_difference_in_changes_between_members_as_percent_of_their_mean_size": 11.1}, "HSE06 against r²SCAN+rVV10": {"on_each_member's_sign": {"agree": 3, "disagree": 0}, "on_each_pair's_order": {"agree": 3, "disagree": 0}, "mean_difference": -0.5, "mean_absolute_difference_as_percent_of_the_mean_size": 2.5, "mean_absolute_difference_in_changes_between_members_as_percent_of_their_mean_size": 22.2}}}]}